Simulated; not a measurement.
{"material": "amorphous SiO₂/largely crystalline HfO₂ with an oxide layer of 50% Sm and 50% Ti", "family": "dipole layers between amorphous silica and largely crystalline hafnia", "design": {"dopant": "Ti", "codopant": "Sm", "share": 50}, "added_cations_1e14_per_cm2": {"Sm": 3.63, "Ti": 3.63}, "method": "Learned potentials made this structure. NEP89 quenched the two films, and PET-MAD relaxed them, and then, with every mass set to 25 u, melted the middle of the stack at 5000 K, held it at 3200 K for 4.5 ps, cooled it to 1400 K in 9 ps and then to 100 K, and relaxed it. r²SCAN in our DFT code at 500 eV (PAW, Γ point, dipole correction) then relaxed it for up to 12 steps, towards 0.12 eV/Å. Atoms tagged 0 stayed where the potentials put them, and those tagged 2 moved as one body. The undoped stacks' and crystalline oxides' values were calculated beforehand in our DFT code, with the same PAW files. A threshold shift is the vacuum step of a blank, which is the same stack with a layer of HfO₂, less this stack's. The learned potential is poor for open 4f shells, so it melted Y in place of Sm, and only the DFT relaxation tells the two apart. There Sm is trivalent, with its 4f electrons held in the core, so their levels are left out of the gap.", "check_against_measurements": "This method missed its check: for six elements, differences between mean shifts were 0.32 V off, where 0.25 was allowed and predicting no change gives 0.44. That supports a large change's direction, and not its size. The other quantities are unchecked. No measured shift was compared for Sm. Measured with Ti alone, in other stacks: about +0.25 V for 1 nm of its oxide (Maeng et al., Applied Physics Letters 96, 082905, 2010).", "limits": "There is no silicon channel, gate metal or fixed charge, and the layer was put at the interface by hand. The potentials have no explicit long-range electrostatics. PET-MAD's energies favour large dipoles more than r²SCAN's do, so it probably exaggerates differences between layers. The slab's free faces can set its gap. The melt's height is fixed by an assumed volume for each oxide, which the added thickness mostly repeats.", "note": "This is one small glass. Its step scatters from glass to glass by 0.6 to 1.2 V, depending on the layer, so only the mean of many is a prediction. A state's shares are as our DFT code divides it among the atoms, and another division would give other shares.", "caution": "Some of these results are doubtful; see the notes after them.", "zero_of_the_shifts": "The blank only adds HfO₂ to HfO₂, which should shift nothing, yet its vacuum step lies 0.26 ± 0.05 V from that of the stack with no layer, for an unknown cause. So the zero of these shifts is unsure by about that much, and those from the blank were mostly more negative than the measured ones. This layer's mean shift is negative from the blank and positive from the stack with no layer, so the calculation doesn't show which way it moves a threshold.", "threshold_shift_of_all_cells_V": {"mean": -0.202, "standard_error": 0.065, "cells": 126, "mean_from_the_stack_with_no_layer": 0.062}, "r2SCAN": {"vacuum_step_hafnia_less_silica_eV": -1.014, "slab_gap_eV": 3.397, "highest_filled_state_shares": {"O": 0.94, "Si": 0.0, "Hf": 0.06, "Ti": 0.0, "Sm": 0.0}, "lowest_empty_state_shares": {"O": 0.2, "Si": 0.0, "Hf": 0.06, "Ti": 0.74, "Sm": 0.0}, "threshold_shift_V": 0.046, "largest_force_left_eV_per_angstrom": 0.065, "dopants": {"Sm": {"effective_coordination_number": 4.64, "oxygen_bond_angstrom": 2.288, "share_of_its_oxygens_on_Si": 0.59, "share_of_its_oxygens_on_Hf": 0.29}, "Ti": {"effective_coordination_number": 4.29, "oxygen_bond_angstrom": 1.85, "share_of_its_oxygens_on_Si": 0.22, "share_of_its_oxygens_on_Hf": 0.67}}, "Si_O_Si_bridges": 41, "oxygens_on_one_Si": 14, "O_O_bonds": 0}, "structure_from_the_learned_potentials": {"cell_angstrom": [10.5, 10.5, 29.0], "elements": "O O O Si O O Si O O Si Si Si O O Si Si O Si O Si O Si Si Si O O Si O Si O O O Si Si O O Si O O Si O O Si O O O O O O O O O O Si O Si Si O O Si O O O O O O O O Si O O O O Hf Hf O O O O O O O O Hf Hf O O Hf O O O Hf O O O O Hf Hf O O O O Hf O Hf O O O Hf O Hf Hf O O O O O Hf Hf Hf O O O Hf Hf O O Hf O Hf O O O Hf O Hf O O O O Hf O Hf O O Ti O O O O O Ti O O O Ti O O Ti O O O Sm Sm Sm Sm", "tags": "0110111100111100010000100000110111010111101111010000110011100111100010102121122122212112121111111122221112222122121112211221221112222211211222111111111111111111111111", "positions_angstrom": [[9.99, 1.163, 5.313], [7.494, 3.67, 10.142], [3.096, 8.53, 12.576], [6.334, 0.602, 7.102], [10.143, 8.29, 9.314], [9.766, 4.973, 12.67], [8.436, 4.414, 13.402], [0.768, 8.844, 11.372], [8.33, 4.993, 7.805], [7.31, 4.896, 9.069], [10.408, 1.714, 9.195], [4.63, 8.64, 9.88], [6.721, 1.342, 10.962], [0.622, 2.45, 10.482], [10.016, 8.405, 7.693], [2.273, 7.023, 6.923], [2.165, 5.665, 6.025], [5.97, 0.058, 12.029], [5.89, 4.426, 8.389], [10.462, 2.546, 6.102], [2.137, 4.033, 8.094], [7.879, 7.685, 5.879], [3.826, 4.423, 11.946], [8.198, 4.75, 6.188], [9.816, 9.944, 7.192], [5.176, 10.099, 6.55], [4.969, 8.501, 6.772], [7.59, 0.715, 6.084], [6.732, 3.044, 11.387], [7.64, 6.169, 9.967], [8.616, 7.689, 7.317], [5.262, 3.64, 11.653], [0.749, 1.57, 11.884], [10.184, 9.659, 10.362], [2.608, 6.528, 8.448], [10.052, 0.455, 11.792], [9.007, 10.452, 5.867], [3.003, 3.614, 13.076], [3.138, 4.678, 10.493], [7.739, 0.542, 9.79], [2.115, 0.543, 11.847], [3.49, 7.952, 6.328], [4.306, 7.377, 12.351], [5.574, 7.881, 13.181], [8.803, 1.668, 9.421], [4.739, 0.729, 12.726], [8.546, 9.016, 5.116], [6.412, 5.271, 16.34], [6.987, 0.029, 8.468], [0.841, 7.789, 6.972], [8.214, 6.169, 5.346], [1.482, 3.083, 5.741], [4.588, 7.291, 10.756], [4.658, 8.686, 16.861], [6.249, 7.796, 6.034], [5.566, 3.624, 6.99], [2.119, 5.174, 9.293], [5.662, 9.624, 10.704], [0.474, 0.193, 9.382], [2.477, 4.132, 6.509], [10.492, 2.224, 7.684], [7.691, 3.132, 12.684], [3.146, 9.337, 10.061], [8.517, 9.763, 10.381], [3.932, 5.865, 12.731], [5.664, 2.043, 7.303], [4.088, 3.887, 6.362], [4.992, 8.235, 8.361], [2.306, 9.448, 11.45], [6.736, 4.058, 5.942], [0.687, 5.473, 9.916], [9.41, 3.754, 5.758], [3.519, 0.287, 21.871], [3.536, 0.115, 19.669], [2.106, 5.544, 22.355], [7.895, 4.136, 18.03], [10.067, 9.121, 20.156], [8.727, 2.045, 23.835], [8.729, 9.041, 23.836], [4.634, 1.837, 18.91], [0.991, 0.294, 22.07], [6.242, 3.795, 22.07], [0.67, 9.045, 23.882], [3.867, 7.296, 19.743], [10.023, 0.293, 23.462], [7.604, 2.039, 20.256], [5.02, 5.379, 19.407], [2.108, 9.044, 22.356], [2.27, 8.976, 20.23], [8.728, 5.545, 23.838], [8.871, 3.984, 14.915], [8.822, 3.595, 19.757], [7.269, 0.273, 18.057], [1.109, 5.171, 16.252], [7.823, 5.631, 20.085], [2.519, 5.454, 20.205], [1.353, 5.486, 18.134], [5.339, 1.076, 17.105], [8.771, 7.288, 21.878], [3.477, 9.041, 23.829], [8.771, 0.289, 21.879], [0.669, 2.045, 23.883], [0.944, 8.751, 18.71], [0.136, 4.097, 19.045], [8.824, 7.527, 19.834], [6.243, 0.296, 22.07], [3.518, 3.791, 21.872], [0.99, 3.794, 22.067], [4.771, 7.294, 23.457], [10.446, 6.9, 18.786], [7.359, 9.045, 22.363], [2.106, 2.045, 22.355], [7.547, 9.045, 20.279], [5.917, 2.044, 23.884], [4.72, 9.06, 20.07], [1.622, 0.32, 18.392], [2.386, 2.07, 20.225], [4.77, 0.293, 23.456], [10.023, 3.793, 23.461], [0.461, 0.222, 16.381], [3.692, 8.182, 15.667], [0.992, 7.293, 22.069], [6.244, 7.295, 22.072], [3.72, 3.725, 19.751], [4.771, 3.793, 23.456], [5.918, 5.543, 23.884], [1.038, 8.694, 16.59], [6.575, 5.954, 18.185], [7.828, 7.571, 17.971], [7.358, 2.045, 22.362], [3.476, 2.042, 23.826], [3.478, 5.545, 23.827], [0.671, 5.543, 23.882], [10.023, 7.293, 23.461], [5.929, 9.549, 16.26], [8.594, 0.23, 19.658], [3.52, 7.289, 21.871], [2.466, 7.266, 18.31], [6.604, 2.367, 16.204], [8.768, 3.792, 21.879], [7.358, 5.544, 22.364], [5.917, 9.046, 23.883], [7.954, 9.333, 16.749], [1.453, 10.202, 14.604], [5.114, 7.457, 17.853], [7.518, 3.848, 16.239], [9.974, 1.798, 19.462], [9.163, 0.044, 15.501], [8.037, 8.185, 15.005], [2.516, 3.709, 18.206], [4.015, 9.916, 17.74], [7.311, 7.396, 13.551], [0.834, 2.331, 13.278], [7.308, 5.578, 13.498], [8.684, 7.808, 12.444], [1.088, 2.302, 18.609], [1.272, 7.017, 14.156], [9.666, 9.852, 17.877], [1.973, 8.363, 15.023], [7.198, 10.149, 12.941], [3.958, 1.455, 15.809], [0.626, 2.141, 16.862], [3.088, 1.482, 13.882], [9.191, 9.748, 13.465], [1.02, 4.733, 14.182], [9.57, 6.453, 10.853]]}, "structure_after_r2SCAN": {"cell_angstrom": [10.5, 10.5, 29.0], "elements": "O O O Si O O Si O O Si Si Si O O Si Si O Si O Si O Si Si Si O O Si O Si O O O Si Si O O Si O O Si O O Si O O O O O O O O O O Si O Si Si O O Si O O O O O O O O Si O O O O Hf Hf O O O O O O O O Hf Hf O O Hf O O O Hf O O O O Hf Hf O O O O Hf O Hf O O O Hf O Hf Hf O O O O O Hf Hf Hf O O O Hf Hf O O Hf O Hf O O O Hf O Hf O O O O Hf O Hf O O Ti O O O O O Ti O O O Ti O O Ti O O O Sm Sm Sm Sm", "tags": "0110111100111100010000100000110111010111101111010000110011100111100010102121122122212112121111111122221112222122121112211221221112222211211222111111111111111111111111", "positions_angstrom": [[9.99, 1.163, 5.313], [7.558, 3.653, 10.116], [3.08, 8.408, 12.569], [6.334, 0.602, 7.102], [10.174, 8.258, 9.295], [9.719, 4.805, 12.639], [8.412, 4.222, 13.378], [0.755, 8.765, 11.361], [8.33, 4.993, 7.805], [7.31, 4.896, 9.069], [10.451, 1.666, 9.177], [4.643, 8.572, 9.888], [6.731, 1.277, 10.897], [0.692, 2.385, 10.458], [10.016, 8.405, 7.693], [2.273, 7.023, 6.923], [2.165, 5.665, 6.025], [6.002, -0.006, 11.997], [5.89, 4.426, 8.389], [10.462, 2.546, 6.102], [2.137, 4.033, 8.094], [7.879, 7.685, 5.879], [3.881, 4.322, 11.88], [8.198, 4.75, 6.188], [9.816, 9.944, 7.192], [5.176, 10.099, 6.55], [4.969, 8.501, 6.772], [7.59, 0.715, 6.084], [6.775, 2.96, 11.32], [7.545, 6.182, 9.952], [8.616, 7.689, 7.317], [5.322, 3.574, 11.592], [0.787, 1.474, 11.834], [10.207, 9.627, 10.336], [2.608, 6.528, 8.448], [10.079, 0.384, 11.704], [9.007, 10.452, 5.867], [3.044, 3.459, 12.95], [3.251, 4.626, 10.418], [7.777, 0.49, 9.773], [2.125, 0.425, 11.825], [3.49, 7.952, 6.328], [4.303, 7.27, 12.336], [5.566, 7.778, 13.166], [8.85, 1.615, 9.432], [4.755, 0.657, 12.664], [8.546, 9.016, 5.116], [6.29, 4.708, 16.28], [6.987, 0.029, 8.468], [0.841, 7.789, 6.972], [8.214, 6.169, 5.346], [1.482, 3.083, 5.741], [4.598, 7.21, 10.745], [4.639, 8.228, 16.775], [6.249, 7.796, 6.034], [5.566, 3.624, 6.99], [2.187, 5.155, 9.287], [5.682, 9.542, 10.696], [0.516, 0.14, 9.338], [2.477, 4.132, 6.509], [10.492, 2.224, 7.684], [7.714, 2.947, 12.622], [3.148, 9.24, 10.064], [8.535, 9.694, 10.34], [3.926, 5.752, 12.704], [5.664, 2.043, 7.303], [4.088, 3.887, 6.362], [4.992, 8.235, 8.361], [2.301, 9.334, 11.441], [6.736, 4.058, 5.942], [0.786, 5.394, 9.976], [9.41, 3.754, 5.758], [3.518, -0.225, 21.776], [3.53, -0.37, 19.588], [2.105, 5.031, 22.261], [7.88, 3.663, 17.941], [10.075, 8.595, 20.1], [8.726, 1.533, 23.74], [8.728, 8.529, 23.742], [4.654, 1.365, 18.875], [0.99, -0.218, 21.976], [6.241, 3.283, 21.976], [0.668, 8.532, 23.788], [3.859, 6.822, 19.657], [10.022, -0.219, 23.368], [7.594, 1.543, 20.168], [5.009, 4.888, 19.319], [2.106, 8.531, 22.261], [2.28, 8.483, 20.138], [8.727, 5.033, 23.743], [8.809, 3.733, 14.872], [8.803, 3.098, 19.667], [7.266, -0.197, 18.023], [1.184, 4.824, 16.181], [7.804, 5.128, 19.999], [2.51, 4.964, 20.115], [1.362, 5.024, 18.079], [5.382, 0.599, 17.089], [8.769, 6.776, 21.783], [3.476, 8.529, 23.734], [8.77, -0.223, 21.785], [0.668, 1.532, 23.789], [0.936, 8.264, 18.635], [0.122, 3.617, 18.97], [8.815, 7.015, 19.738], [6.242, -0.216, 21.975], [3.516, 3.279, 21.778], [0.988, 3.281, 21.973], [4.769, 6.781, 23.363], [10.43, 6.423, 18.669], [7.358, 8.532, 22.268], [2.104, 1.532, 22.26], [7.552, 8.538, 20.181], [5.916, 1.532, 23.789], [4.722, 8.572, 19.976], [1.587, -0.143, 18.332], [2.38, 1.585, 20.137], [4.769, -0.22, 23.361], [10.022, 3.281, 23.367], [0.423, -0.174, 16.397], [3.678, 7.798, 15.547], [0.991, 6.781, 21.975], [6.243, 6.783, 21.978], [3.734, 3.234, 19.668], [4.769, 3.281, 23.362], [5.916, 5.031, 23.79], [1.06, 8.31, 16.504], [6.544, 5.455, 18.088], [7.801, 7.061, 17.881], [7.356, 1.533, 22.268], [3.474, 1.53, 23.731], [3.476, 5.033, 23.732], [0.669, 5.03, 23.787], [10.022, 6.781, 23.367], [5.926, 9.088, 16.209], [8.606, -0.265, 19.606], [3.518, 6.777, 21.776], [2.456, 6.796, 18.227], [6.664, 1.825, 16.107], [8.767, 3.28, 21.785], [7.357, 5.032, 22.27], [5.916, 8.534, 23.789], [7.948, 8.872, 16.728], [1.355, 9.935, 14.568], [5.084, 6.973, 17.736], [7.482, 3.363, 16.166], [9.958, 1.32, 19.382], [9.109, -0.297, 15.563], [8.055, 7.832, 14.966], [2.522, 3.236, 18.135], [3.999, 9.447, 17.669], [7.278, 7.177, 13.496], [0.826, 2.188, 13.251], [7.261, 5.368, 13.424], [8.612, 7.684, 12.408], [1.092, 1.862, 18.563], [1.183, 6.861, 13.995], [9.653, 9.34, 17.85], [1.961, 8.115, 14.918], [7.226, 10.106, 12.908], [3.99, 1.088, 15.863], [0.655, 1.737, 16.808], [3.093, 1.323, 13.922], [9.269, 9.582, 13.442], [1.08, 4.543, 14.038], [9.562, 6.366, 10.826]]}, "notes_on_the_results": {"known_limit": "Where our DFT code holds a lanthanide's 4f shell in the core, it uses pslibrary's PAW files with an added f projector. That projector was set by agreement with VASP, so a repeat in VASP isn't wholly independent. "}, "run_times": ["melt and quench of 2 cells with the learned potential PET-MAD, 64 runs (166 atoms): 2,433 to 7,972 s each on 4 vCPUs (AMD EPYC, Intel Xeon).", "r²SCAN relaxation in our DFT code, 128 runs (166 atoms): 126 to 1,040 s each on 16 vCPUs (AMD EPYC, Intel Xeon).", "HSE06 single point in our DFT code, 4 runs (166 atoms): 474 to 921 s each on 16 vCPUs (AMD EPYC)."]}